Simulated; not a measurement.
{"property": "XPS core-level shifts at a defect", "host": "zinc-blende GaAs", "formula": "GaAs", "space_group": "F-43m", "defect": "an interstitial Ni", "symbol": "Ni_i(0)", "charge": 0, "series": ["Core-level shifts of the host's atoms around an interstitial guest in zinc-blende GaAs"], "method": "Every value is calculated by DFT, and not measured, in the plane-wave PAW program VASP 6.6.1. The cell has 216 sites, on a lattice from r²SCAN in our DFT code, with one mean-value k-point, a cutoff of 410 eV, a finer grid for the density than usual and the PAW files As_GW, Ga_GW and Ni. The Ga that gets a hole has Ga_d_GW instead, whose d shell is in the valence, both with the hole and without, but not in the relaxation or the table of atoms. The start is the lowest state of this charge in an earlier search of many sites, shapes and spins, in r²SCAN and HSE06. Its relaxation is in the meta-GGA r²SCAN, as a closed shell. That state's bonds, charges and core levels are used to choose at most three atoms, within 5.5 Å of the defect. On that structure, r²SCAN, the screened hybrid HSE06 and the GGA PBEsol give each one's binding energy as the difference of two total energies (ΔSCF), without and with a whole core hole. Its electron leaves the cell, the valence electrons relax, and the atoms and the other core electrons are held. The hole has no spin, and there is no spin–orbit coupling. Such an energy holds a constant of the PAW file, so only its shift is given, from a reference in the same supercell. Our own code aligns each cell with the perfect one by its far atoms' core levels, and takes out the potential of a charged defect's images, as Kumagai and Oba's point charges (Phys. Rev. B 89, 195205) in the crystal's calculated static permittivity. Bader charges are from critic2, with the smooth valence density summed in the whole density's basins, so they can differ from all-electron ones. The warm-ups start from neutral atoms' density, which in a charged cell draws a harmless warning from VASP's mixer (BRMIX).", "definitions": "A positive shift is to a higher binding energy. It's that between two peaks of one sample, with one Fermi level, in the limit of few defects. A defect that moves the Fermi level also moves all the peaks together, which isn't counted. A charged defect's own potential is counted, with no screening by free carriers or by a nearby defect of the other sign. The initial-state part is from the Kohn–Sham core level in the ground state, and the screening part is the rest, which is negative where the electrons screen the hole better than at the reference. The final state is the one that an SCF with a closed shell reached, and there are no satellites, widths or intensities. Few atoms lie beside a dilute defect, so a shift doesn't show that its peak could be seen. A small v is a vacancy.", "lab_check": "This method missed its lab check, whose mark was a mean miss of 25%. On 36 shifts of a host's atom with one or two known bonds changed, r²SCAN's mean miss was 0.63 eV, or 56% of the measured shifts' mean size (59% in HSE06 and 52% in PBEsol). Of the 34 that were measured at 0.3 eV or more, it gave 33 the right sign and 1 almost no shift, but it gave the smaller shift of Si–H in silicon the wrong sign. All are lines of O, C, Si, Ge or As, so no metal's line was checked, and none was measured at a lone defect in a bulk crystal. They are of the same bond at a surface, at an interface or in a film, where its strain, screening and charge differ. Our shift was too large in 13 of the 14 where our defect was charged (mostly O–H), and too small in 15 of the 22 where it was neutral. On 6 shifts between two forms of a guest, mostly in heavily doped or implanted samples, r²SCAN's mean miss was 2.55 eV (89%), with every sign right. Most of that miss is from two shifts in SiO₂ between forms of opposite charge, which it made about 2.5 times too large.", "known_error": "In our tests in r²SCAN, a cell about twice as large moved 35 shifts at 16 charged defects by a mean 0.02 eV (1.5% of their mean size) and at most 0.08, and 12 shifts at 6 neutral ones by a mean 0.04 eV (6%) and at most 0.15, at a deep defect in silicon. A cutoff of 600 eV with harder PAW files for the light elements moved 20 shifts by a mean 0.01 eV (0.7%). Like atoms' core levels in the perfect cells differ by up to 0.04 eV, and mostly by under 0.01, so a shift of under 0.1 eV means little. Searching 47 defects again, with three times the random moves, found a state that was over 0.1 eV lower at 5 of their 154 stable charges (3%), all in oxides.", "notes": ["Ni's own line isn't given, as this defect is the reference for Ni's other forms in this crystal.", "With one k-point, atoms that should be alike beside a deep defect in silicon can differ in their places and shifts, and the most shifted of them is the one given. This host's narrow gap probably gives it the same error.", "This PAW file for As freezes the shallow 3d shell that holds the hole, which can put its shifts off, above all beside O or F. "], "lines": [{"line": "As 3d", "atom": "As4", "which": "the As whose bonds the defect changes most, or one of several such, which is on or near a site of its own, 2.4 Å from the nearest part of the defect", "neighbours_in_r²SCAN": "1 Ni at 2.39 Å and 4 Ga at 2.44 to 2.52 Å", "Bader_charge_in_r²SCAN_e": -0.67, "against": "the line of As in the perfect crystal", "shift_eV": {"r²SCAN": -0.06, "HSE06": -0.08, "PBEsol": -0.04}, "agreement_between_methods": "The three methods agree that it's within 0.1 eV of zero. They span 0.04 eV.", "parts_in_r²SCAN_eV": {"initial_state": 0.02, "screening": -0.08}, "alignment_and_images_included_in_r²SCAN_eV": 0.03, "reference_sites_in_r²SCAN": [{"neighbours": "4 Ga at 2.45 Å", "Bader_charge_e": -0.67}]}, {"line": "Ga 2p", "atom": "Ga7", "which": "the Ga whose bonds the defect changes most, or one of several such, which is on or near a site of its own, 2.4 Å from the nearest part of the defect", "neighbours_in_r²SCAN": "1 Ni at 2.42 Å and 4 As at 2.44 to 2.52 Å", "Bader_charge_in_r²SCAN_e": 0.63, "against": "the line of Ga in the perfect crystal", "shift_eV": {"r²SCAN": -0.14, "HSE06": -0.14, "PBEsol": -0.12}, "agreement_between_methods": "The three methods agree on the sign. They span 0.02 eV, or 15% of their mean size.", "parts_in_r²SCAN_eV": {"initial_state": -0.07, "screening": -0.07}, "alignment_and_images_included_in_r²SCAN_eV": 0.03, "reference_sites_in_r²SCAN": [{"neighbours": "4 As at 2.45 Å", "Bader_charge_e": 0.67}]}], "structure_in_r²SCAN": {"shape": "One Ni lies between the sites, with 3 As at 2.39 Å and 3 Ga at 2.42 Å.", "largest_force_eV_per_Å": 0.02, "triplet_above_the_closed_shell_at_this_structure_and_k_point_eV": 1.27, "primitive_cell_Å": ["2.8340 -2.8341 0.0000", "-2.8340 0.0000 -2.8340", "2.8340 2.8341 0.0000"], "supercell_matrix": [[3, 6, 3], [3, 0, 3], [3, 0, -3]], "nearest_image_Å": 17}, "run_times": ["r²SCAN relaxation in VASP, with core levels and a triplet's single point (217 atoms): 2,079 s on 16 vCPUs (Intel Xeon).", "r²SCAN relaxation of the perfect cell in VASP, with core levels (216 atoms): 655 s on 16 vCPUs (AMD EPYC).", "r²SCAN single point in VASP, and its Bader charges in critic2, 2 runs (216 to 217 atoms): 976 to 1,346 s each on 16 vCPUs (AMD EPYC, Intel Xeon).", "r²SCAN single points without a core hole and with each, in VASP, from a semilocal warm-up, 4 runs (216 to 217 atoms): 730 to 1,392 s each on 16 vCPUs (AMD EPYC, Intel Xeon).", "HSE06 single point without a core hole, in VASP, from a semilocal warm-up, 4 runs (216 to 217 atoms): 1,531 to 2,788 s each on 16 vCPUs (AMD EPYC).", "HSE06 single point with a core hole, in VASP, from a semilocal warm-up, 4 runs (216 to 217 atoms): 1,613 to 2,928 s each on 16 vCPUs (AMD EPYC, Intel Xeon).", "PBEsol single points without a core hole and with each, in VASP, from a semilocal warm-up, 4 runs (216 to 217 atoms): 564 to 1,156 s each on 16 vCPUs (AMD EPYC, Intel Xeon).", "PBEsol single point without a core hole, in VASP, from a semilocal warm-up (216 atoms): 140 s on 16 vCPUs (Intel Xeon)."]}